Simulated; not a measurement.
{"formula": "Ni6IrPt", "space_group": "P4/mmm", "property": "Bader charges", "method": {"name": "r²SCAN, with Bader's analysis of the density", "program": "our DFT code", "known_error": "In our tests on over 100 crystals, our DFT code's and VASP's mean charges of an element differed by 0.01 e in the median, and by about 0.3 e at most, in perchlorates, where our DFT code's match a calculation with all the electrons."}, "notes": ["Sites are numbered by element in the order of the structure's list, and are given only where an element's atoms differ by 0.05 e or more.", "A Bader charge is not an oxidation state: in a salt it's usually smaller, and in an alloy it also counts how the atoms share the space.", "Our own script averages the atoms' charges, and gives any maximum of the density on a bond between two like atoms of a non-metal or metalloid to those atoms.", "Electrons between the atoms, as in an electride, count as an atom's unless the density has a maximum there.", "The values leave out spin–orbit coupling.", "The remaining notes are on the crystal's structure and ground state.", "The magnetic orders were compared without spin–orbit coupling, which is strong on Ir, and can change which is lowest.", "r²SCAN can give a metal moments that are too large, or that the real one lacks, and can choose the wrong order."], "structure": {"cell": {"a": 3.611, "c": 7.222}, "sites": [["Ni", "1a", 0, 0, 0], ["Ni", "1b", 0, 0, 0.5], ["Ni", "4i", 0, 0.5, 0.2465], ["Ir", "1c", 0.5, 0.5, 0], ["Pt", "1d", 0.5, 0.5, 0.5]], "relaxed_in": "r²SCAN", "starting_structure": "a calculated one from the Alexandria database"}, "values": {"mean_charges_e": {"Ni": 0.21, "Ir": -0.55, "Pt": -0.7}, "charges_of_unlike_sites_e": {"Ni1": 0.18, "Ni2": 0.23, "Ni3": 0.21}, "mean_basin_volumes_Å3": {"Ni": 10.2, "Ir": 16.2, "Pt": 16.7}}, "ground_state": {"method": "r²SCAN", "program": "our DFT code", "energy_above_hull_meV_per_atom": 21, "magnetic_order": "ferromagnetic"}, "run_times": {"this_property": ["Our DFT code, r²SCAN single point with Bader charges (8 atoms, 968 k-points, spin-polarised): 2.5 min on 4 vCPUs (Intel Xeon)."]}}